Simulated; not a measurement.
{"material": "A free film of antipolar orthorhombic (Pbca) HfO2 with (001) faces, 6 layers of cations thick, at its crystal's own lattice, with 2 × (HF taken up) on each face of the cell", "series": ["A free film of antipolar orthorhombic (Pbca) HfO2 with (001) faces, 6 layers of cations thick, at its crystal's own lattice, with both faces ended alike. What changes is the ending.", "A free film of a compound in the phase antipolar orthorhombic (Pbca) with (001) faces, 6 layers of cations thick, at its crystal's own lattice, with 2 × (HF taken up) on each face of the cell. What changes is the compound."], "method": "Plane-wave PAW DFT in VASP 6.6.1, with static nuclei and a 600 eV cutoff, on a neutral periodic film of Hf24O48F4H4 with 14 Å of vacuum and a dipole correction. It was cut from the crystal's r²SCAN+rVV10 structure (indexed on a cell of 9.976, 5.215 and 5.042 Å at 90.0°, 90.0° and 90.0°), with a face of 5.215 × 9.976 Å at 90.0°. Energies are on a 2×1 k-mesh that is shifted off Γ. Levels are on a 2×2 one with Γ, which can miss a band's edge, and so are HSE06's energies, as differences from r²SCAN+rVV10's. One-shot HSE06 is HSE06's energy and levels on r²SCAN+rVV10's orbitals, without self-consistency. There is no vibrational energy, substrate or electrode. The learned potential PET-MAD, with an electrostatic term of ours, relaxed 1722 arrangements of a face on 5 cuts of the crystal, with the inside held, and then 102 whole films. With its steps, r²SCAN+rVV10 relaxed 4 structures, and this is the lowest that keeps the phase. The others ended +0.23, +1.66 and +1.86 eV from it. No larger cell was searched, and no other phase unless the film fell into it. Every atom was free, with no symmetry. The other functionals' values are single points on that structure and on its crystal's. By our own marks, a film keeps its phase if at most a twentieth of its middle layers' bonds break, as few are new, and as vectors they lie within 0.35 Å of the crystal's on average. A bond that moves by over 1.2 Å counts as broken.", "known_errors": ["We have no measured energy for this sort of ending.", "The crystals' ionisation energies in HSE06, one-shot or self-consistent, against 9 from photoemission on oxides and GaN: 7% off on average (our mark is 10%), and 3 are too large in size; the changes between them are 71% off (mark 50%), and 24 of 27 go the right way. This missed our marks.", "A search with twice the effort, from another seed, found a lower form, by over 0.02 J/m², in 3 of 34 films with an ending or moved ions that keep their phase. The largest gain was 0.09 J/m², or 8% of their mean surface energy.", "The records give the forms so found, but a film with no such start may have missed as much.", "With hydrogen on the faces, the levels depend on which of several nearly tied arrangements is lowest. In 33 of our first 94 watered films with several forms, those within 0.1 eV of each other differed by over 0.5 eV in the vacuum's step, and by up to 1.9 eV, or 30% of an ionisation energy.", "In PBEsol, Quantum ESPRESSO's energies for each area differ from VASP's by 1.1% on average, in 82 of our bare films.", "On average over the 348 of our bare HfO2 films that had both, one-shot HSE06 differs from self-consistent HSE06 by 0.3% in the energy for each area, +0.05 eV (+0.6%) in the ionisation energy and +0.13 eV (+2.5%) in the gap.", "Another code, our DFT code, with its own PAW files, puts the polar, antipolar and tetragonal crystals' r²SCAN+rVV10 energies over the monoclinic's within 2.1 meV per cation of VASP's, and within 3.5%."], "doubts": ["Some of these results are doubtful; see the notes after them."], "thickness_at_the_crystal's_density_nm": 1.51, "r²SCAN+rVV10_phase": "Of the 84 bonds that its middle has as cut, it has broken 0, and it has made 0 new. As vectors they lie 0.03 Å from the crystal's. The coordination there is 6.8. So it keeps its phase.", "energies": {"about": "The film's energy over that of its crystal and the gases, for the area of its two faces, so it's their mean. The cell takes up 4 HF, as free molecules at 0 K.", "surface_energy_J_per_m2": {"r²SCAN+rVV10": 0.341, "r²SCAN": 0.152, "PBEsol": 0.174, "LDA": 0.233, "one-shot HSE06": 0.102, "spread_as_percent_of_the_main_value": 70}, "the_compound's_usual_phase": "monoclinic (P2₁/c)", "the_film's_energy_over_that_phase's_crystal_and_the_gases_meV_per_cation": {"r²SCAN+rVV10": 116.1, "r²SCAN": 85.3, "PBEsol": 89.2, "LDA": 91.9, "one-shot HSE06": 84.6}, "its_own_crystal's_part_of_that_meV_per_cation": {"r²SCAN+rVV10": 24.0, "r²SCAN": 44.1, "PBEsol": 42.3, "LDA": 28.9, "one-shot HSE06": 56.9}, "coverage": "3.84 × (HF taken up) per nm²", "energy_of_the_change_from_the_bare_film_eV": {"for": "each (HF taken up)", "r²SCAN+rVV10": -3.035, "r²SCAN": -2.879, "PBEsol": -2.592, "LDA": -2.892, "one-shot HSE06": -2.682, "methods_agree_on_the_sign": "yes"}}, "r²SCAN+rVV10_stress": {"about": "The film's stress beyond its crystal's, as the mean of its two faces. It's positive where a face would shrink, and x is along the cell's first axis.", "surface_stress_N_per_m": {"xx": 0.22, "yy": 0.53, "xy": 0.0}}, "levels_eV": {"the_top's_vacuum_over_the_bottom's": {"r²SCAN+rVV10": 0.0, "r²SCAN": 0.0, "PBEsol": 0.0, "LDA": 0.01}, "about_the_edges": "Against the vacuum beside each face. The film's own edges are its last filled and first empty levels, wherever in the film they lie. The crystal's edges are those of the bulk, placed by the mean potential at the middle layers' cations, so they leave out surface states and confinement.", "the_film's_own_edges": {"r²SCAN+rVV10": {"top": {"ionisation_energy": 7.3, "electron_affinity": 2.3}, "bottom": {"ionisation_energy": 7.3, "electron_affinity": 2.29}, "gap": 5.01}, "one-shot HSE06": {"top": {"ionisation_energy": 8.08, "electron_affinity": 1.8}, "bottom": {"ionisation_energy": 8.07, "electron_affinity": 1.8}, "gap": 6.27}}, "the_crystal's_edges": {"r²SCAN+rVV10": {"top": {"ionisation_energy": 7.32, "electron_affinity": 2.4}, "bottom": {"ionisation_energy": 7.32, "electron_affinity": 2.39}, "gap": 4.92}, "one-shot HSE06": {"top": {"ionisation_energy": 8.08, "electron_affinity": 1.9}, "bottom": {"ionisation_energy": 8.08, "electron_affinity": 1.9}, "gap": 6.18}}, "change_in_the_crystal's_ionisation_energy_from_the_bare_film_as_the_faces'_mean": {"r²SCAN+rVV10": -0.56, "one-shot HSE06": -0.56, "methods_agree_on_the_sign": "yes"}}, "r²SCAN+rVV10_structure": {"about": "Coordinations are Hoppe's effective ones, with their weighted bond lengths. An anion's charge is Bader's, with its hydrogens'. A face's anions are those down to 1.2 Å under its outer layer of cations.", "space_group_within_0.05_A": "P2_1", "its_cut_leaves_two_like_faces": true, "the_crystal": {"coordination": 6.9, "bond_A": 2.132, "bader_charge_e": 2.66, "anions": ["8 O on 3 cations at 2.10 Å, -1.32 e", "8 O on 4 cations at 2.17 Å, -1.34 e"]}, "layers_of_cations_from_the_top": {"coordination": [5.6, 6.8, 6.8, 6.8, 6.8, 5.6], "bond_A": [2.068, 2.132, 2.132, 2.132, 2.132, 2.068], "bader_charge_e": [2.66, 2.66, 2.66, 2.66, 2.66, 2.66]}, "spacings_between_them_A": [2.454, 2.517, 2.511, 2.517, 2.454], "their_changes_from_the_crystal's_percent": [-2.7, -0.1, -0.4, -0.1, -2.7], "each_face's_anions_and_any_foreign_ones_inside": {"top": ["2 F on 1 cation at 1.95 Å, -0.74 e", "2 O on 2 cations at 1.98 Å, -1.27 e", "2 O on 3 cations at 2.08 Å, -1.30 e", "2 O on 4 cations at 2.19 Å, -1.34 e", "2 OH on 2 cations at 2.17 Å, -0.66 e"], "bottom": ["2 F on 1 cation at 1.95 Å, -0.74 e", "2 O on 2 cations at 1.98 Å, -1.27 e", "2 O on 3 cations at 2.08 Å, -1.30 e", "2 O on 4 cations at 2.19 Å, -1.34 e", "2 OH on 2 cations at 2.17 Å, -0.67 e"]}, "cell_A": [[5.215, 0.0, 0.0], [0.0, 9.976, 0.0], [0.0, 0.0, 30.5]], "fractional_positions": {"H": "0.5775 0.4568 0.7702; 0.0749 0.0448 0.7699; 0.4260 0.5453 0.2307; 0.9189 0.9579 0.2298", "F": "0.1453 0.3752 0.7602; 0.6463 0.1250 0.7601; 0.8530 0.6244 0.2403; 0.3556 0.8740 0.2401", "O": "0.1577 0.0039 0.7450; 0.6580 0.4968 0.7450; 0.1267 0.6909 0.7189; 0.6265 0.8098 0.7189; 0.6288 0.2846 0.6848; 0.1289 0.2158 0.6847; 0.2443 0.4768 0.6683; 0.7443 0.0237 0.6683; 0.7638 0.5272 0.6650; 0.2638 0.9732 0.6650; 0.8889 0.7942 0.6390; 0.3889 0.7062 0.6390; 0.3741 0.2087 0.6041; 0.8740 0.2917 0.6041; 0.2594 0.4755 0.5832; 0.7595 0.0249 0.5832; 0.7381 0.5235 0.5830; 0.2380 0.9769 0.5830; 0.1210 0.7064 0.5597; 0.6210 0.7941 0.5597; 0.6213 0.2918 0.5221; 0.1214 0.2086 0.5220; 0.2392 0.4766 0.5002; 0.7604 0.5237 0.5002; 0.7392 0.0237 0.5002; 0.2604 0.9766 0.5002; 0.8782 0.7917 0.4784; 0.3783 0.7086 0.4784; 0.8786 0.2940 0.4408; 0.3787 0.2063 0.4408; 0.2615 0.4768 0.4174; 0.7616 0.0234 0.4174; 0.7402 0.5248 0.4173; 0.2402 0.9754 0.4172; 0.1256 0.7086 0.3964; 0.6256 0.7916 0.3964; 0.1107 0.2061 0.3614; 0.6107 0.2941 0.3614; 0.2357 0.4731 0.3355; 0.7359 0.0271 0.3354; 0.7553 0.5235 0.3321; 0.2553 0.9767 0.3321; 0.3706 0.7156 0.3157; 0.8707 0.7845 0.3156; 0.8730 0.3097 0.2815; 0.3728 0.1908 0.2815; 0.8412 0.9968 0.2554; 0.3421 0.5039 0.2554", "Hf": "0.9510 0.3870 0.7058; 0.4510 0.1134 0.7058; 0.9772 0.8662 0.7029; 0.4772 0.6344 0.7029; 0.5322 0.3840 0.6252; 0.0323 0.1165 0.6252; 0.0398 0.6130 0.6227; 0.5398 0.8874 0.6226; 0.9622 0.3848 0.5421; 0.4622 0.1156 0.5420; 0.4657 0.6160 0.5407; 0.9657 0.8844 0.5407; 0.5339 0.3843 0.4597; 0.0340 0.1160 0.4597; 0.0374 0.6156 0.4584; 0.5374 0.8847 0.4584; 0.9598 0.3873 0.3778; 0.4599 0.1129 0.3778; 0.4672 0.6164 0.3753; 0.9674 0.8838 0.3752; 0.0223 0.1343 0.2975; 0.5224 0.3661 0.2975; 0.5485 0.8868 0.2946; 0.0485 0.6132 0.2946"}}, "notes_on_the_results": {"doubts": ["The bare film that its change counts from lies on another cut of the crystal, so that change includes rearranging the film from one cut to the other.", "The bare film that its change counts from is only metastable, 0.16 J/m² over one that has left the phase, in r²SCAN+rVV10."]}, "run_times": ["a crystal's r²SCAN+rVV10 relaxation in VASP, with steps from PET-MAD, 2 runs (12 to 24 atoms): 473 to 482 s each on 16 vCPUs (AMD EPYC).", "a search of the faces with the learned potential PET-MAD, 14 runs (72 to 80 atoms): 254 to 755 s each on 16 vCPUs (AMD EPYC, Intel Xeon).", "a film's r²SCAN+rVV10 relaxation in VASP, with steps from PET-MAD, 7 runs (72 to 80 atoms): 733 to 1,704 s each on 16 vCPUs (AMD EPYC, Intel Xeon).", "a film's r²SCAN+rVV10 relaxation in VASP, with steps from PET-MAD, 2 runs (80 atoms): 1,299 to 1,405 s each on 32 vCPUs (Intel Xeon).", "relaxations with the learned potential PET-MAD, 6 runs (72 to 80 atoms): 44 to 161 s each on 8 vCPUs (AMD EPYC).", "a film's single points in VASP, in r²SCAN+rVV10, r²SCAN, PBEsol and the LDA, with Bader's charges by critic2, 2 runs (72 to 80 atoms): 1,379 to 1,629 s each on 16 vCPUs (AMD EPYC, Intel Xeon).", "a film's one-shot HSE06 single point in VASP, after one in r²SCAN+rVV10, 2 runs (72 to 80 atoms): 1,153 to 1,204 s each on 32 vCPUs (AMD EPYC).", "a crystal's single points in VASP, in r²SCAN+rVV10, r²SCAN, PBEsol and the LDA, with Bader's charges by critic2 (24 atoms): 298 s on 8 vCPUs (AMD EPYC).", "a crystal's one-shot HSE06 single point in VASP, after one in r²SCAN+rVV10, 2 runs (24 atoms): 238 to 265 s each on 16 vCPUs (AMD EPYC, Intel Xeon).", "a crystal's single points in VASP, in r²SCAN+rVV10, r²SCAN, PBEsol and the LDA, with Bader's charges by critic2, 2 runs (12 to 24 atoms): 176 to 325 s each on 16 vCPUs (AMD EPYC).", "a crystal's one-shot HSE06 single point in VASP, after one in r²SCAN+rVV10 (12 atoms): 135 s on 8 vCPUs (AMD EPYC).", "a molecule's r²SCAN+rVV10 relaxation in VASP, and its single points in the other functionals (2 atoms): 496 s on 16 vCPUs (AMD EPYC)."]}